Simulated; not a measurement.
{"property": "XPS core-level shifts at a defect", "host": "rutile GeO₂", "formula": "GeO2", "space_group": "P4_2/mnm", "defect": "Si on a site of Ge next to a vacancy of O", "symbol": "Si_Ge–v_O(0)", "charge": 0, "series": ["Core-level shifts of Si in rutile GeO₂", "Core-level shifts of the host's atoms around a guest on a site of Ge next to a vacancy of O in rutile GeO₂"], "method": "Every value is calculated by DFT, and not measured, in the plane-wave PAW program VASP 6.6.1. The cell has 144 sites, on a lattice from r²SCAN in our DFT code, with one mean-value k-point, a cutoff of 410 eV, a finer grid for the density than usual and the PAW files Ge_d_GW, O and Si_GW. The start is the lowest state of this charge in an earlier search of many sites, shapes and spins, in r²SCAN and HSE06. Its relaxation is in the meta-GGA r²SCAN, as a closed shell. That state's bonds, charges and core levels are used to choose at most three atoms, within 5.5 Å of the defect. On that structure, r²SCAN, the screened hybrid HSE06 and the GGA PBEsol give each one's binding energy as the difference of two total energies (ΔSCF), without and with a whole core hole. Its electron leaves the cell, the valence electrons relax, and the atoms and the other core electrons are held. The hole has no spin, and there is no spin–orbit coupling. Such an energy holds a constant of the PAW file, so only its shift is given, from a reference in the same supercell. Our own code aligns each cell with the perfect one by its far atoms' core levels, and takes out the potential of a charged defect's images, as Kumagai and Oba's point charges (Phys. Rev. B 89, 195205) in the crystal's calculated static permittivity. Bader charges are from critic2, with the smooth valence density summed in the whole density's basins, so they can differ from all-electron ones. The warm-ups start from neutral atoms' density, which in a charged cell draws a harmless warning from VASP's mixer (BRMIX).", "definitions": "A positive shift is to a higher binding energy. It's that between two peaks of one sample, with one Fermi level, in the limit of few defects. A defect that moves the Fermi level also moves all the peaks together, which isn't counted. A charged defect's own potential is counted, with no screening by free carriers or by a nearby defect of the other sign. The initial-state part is from the Kohn–Sham core level in the ground state, and the screening part is the rest, which is negative where the electrons screen the hole better than at the reference. The final state is the one that an SCF with a closed shell reached, and there are no satellites, widths or intensities. Few atoms lie beside a dilute defect, so a shift doesn't show that its peak could be seen. A small v is a vacancy.", "lab_check": "This method missed its lab check, whose mark was a mean miss of 25%. On 36 shifts of a host's atom with one or two known bonds changed, r²SCAN's mean miss was 0.63 eV, or 56% of the measured shifts' mean size (59% in HSE06 and 52% in PBEsol). Of the 34 that were measured at 0.3 eV or more, it gave 33 the right sign and 1 almost no shift, but it gave the smaller shift of Si–H in silicon the wrong sign. All are lines of O, C, Si, Ge or As, so no metal's line was checked, and none was measured at a lone defect in a bulk crystal. They are of the same bond at a surface, at an interface or in a film, where its strain, screening and charge differ. Our shift was too large in 13 of the 14 where our defect was charged (mostly O–H), and too small in 15 of the 22 where it was neutral. On 6 shifts between two forms of a guest, mostly in heavily doped or implanted samples, r²SCAN's mean miss was 2.55 eV (89%), with every sign right. Most of that miss is from two shifts in SiO₂ between forms of opposite charge, which it made about 2.5 times too large.", "known_error": "In our tests in r²SCAN, a cell about twice as large moved 35 shifts at 16 charged defects by a mean 0.02 eV (1.5% of their mean size) and at most 0.08, and 12 shifts at 6 neutral ones by a mean 0.04 eV (6%) and at most 0.15, at a deep defect in silicon. A cutoff of 600 eV with harder PAW files for the light elements moved 20 shifts by a mean 0.01 eV (0.7%). Like atoms' core levels in the perfect cells differ by up to 0.04 eV, and mostly by under 0.01, so a shift of under 0.1 eV means little. Searching 61 defects again, with three times the random moves, found a lower state at 7 of their 183 stable charges (4%).", "notes": ["Any electrons in the empty site are counted in its neighbours' Bader charges, and can be shared out unevenly among like atoms, so only their sum is reliable.", "In our tests on a few gas molecules, the frozen core of this PAW file for Si made Si 2p shifts about 10% larger than all-electron ΔSCF's in PySCF with bonds to F or Cl, and about 20% with bonds to O."], "lines": [{"line": "Si 2p", "atom": "Si1", "which": "the defect's own Si", "neighbours_in_r²SCAN": "5 O at 1.67 to 1.76 Å", "Bader_charge_in_r²SCAN_e": 3.2, "against": "the line of Si_Ge(0) in the same crystal", "shift_eV": {"r²SCAN": 0.03, "HSE06": 0.06, "PBEsol": 0.03}, "agreement_between_methods": "The three methods agree that it's within 0.1 eV of zero. They span 0.03 eV.", "parts_in_r²SCAN_eV": {"initial_state": 0.04, "screening": -0.01}, "alignment_and_images_included_in_r²SCAN_eV": -0.01, "reference_sites_in_r²SCAN": [{"neighbours": "6 O at 1.79 to 1.85 Å", "Bader_charge_e": 3.25}]}, {"line": "O 1s", "atom": "O2", "which": "the O whose bonds the defect changes most, or one of several such, which is on or near a site of its own, 1.7 Å from the nearest part of the defect", "neighbours_in_r²SCAN": "1 Si at 1.67 Å and 2 Ge at 1.90 Å", "Bader_charge_in_r²SCAN_e": -1.45, "against": "the line of O in the perfect crystal", "shift_eV": {"r²SCAN": 0.74, "HSE06": 0.73, "PBEsol": 0.7}, "agreement_between_methods": "The three methods agree on the sign. They span 0.04 eV, or 6% of their mean size.", "parts_in_r²SCAN_eV": {"initial_state": 0.41, "screening": 0.33}, "alignment_and_images_included_in_r²SCAN_eV": 0.01, "reference_sites_in_r²SCAN": [{"neighbours": "3 Ge at 1.88 to 1.91 Å", "Bader_charge_e": -1.29}]}, {"line": "Ge 2p", "atom": "Ge3", "which": "the Ge whose bonds the defect changes most, or one of several such, which is on or near a site of its own, 1.7 Å from the nearest part of the defect", "neighbours_in_r²SCAN": "5 O at 1.90 to 1.95 Å", "Bader_charge_in_r²SCAN_e": 1.98, "against": "the line of Ge in the perfect crystal", "shift_eV": {"r²SCAN": -0.88, "HSE06": -0.89, "PBEsol": -0.78}, "agreement_between_methods": "The three methods agree on the sign. They span 0.11 eV, or 13% of their mean size.", "parts_in_r²SCAN_eV": {"initial_state": -0.3, "screening": -0.58}, "alignment_and_images_included_in_r²SCAN_eV": 0.01, "reference_sites_in_r²SCAN": [{"neighbours": "6 O at 1.88 to 1.91 Å", "Bader_charge_e": 2.58}]}], "structure_in_r²SCAN": {"shape": "One Si lies on a 6-fold site of Ge, with 5 O at 1.67 to 1.76 Å. A 3-fold site of O is empty, 2.17 Å from the Si.", "largest_force_eV_per_Å": 0.03, "triplet_above_the_closed_shell_at_this_structure_and_k_point_eV": 2.34, "nearest_and_most_shifted_atoms": {"columns": "atom, x, y and z (Å from the defect's middle), Bader charge (e), and initial-state shift (eV; Ge 2p, O 1s and Si 2p) from its own site in the perfect crystal, or for one of the defect's own atoms from its reference", "rows": ["Si1 0.769 0.769 0.000 +3.20 +0.04", "O2 1.953 1.953 0.000 -1.45 +0.41", "Ge3 -1.590 -1.590 1.305 +1.98 -0.30", "Ge4 -1.591 -1.591 -1.305 +1.98 -0.30", "O5 1.385 -0.248 1.300 -1.42 +0.25", "O6 -0.248 1.385 1.300 -1.42 +0.25", "O7 -0.248 1.385 -1.300 -1.42 +0.25", "O8 1.385 -0.248 -1.300 -1.42 +0.26", "O9 -2.571 -2.571 0.000 -1.28 -0.43", "O10 -0.255 -2.988 1.414 -1.28 -0.06", "O11 -0.255 -2.988 -1.414 -1.28 -0.05", "O12 -2.988 -0.255 1.414 -1.28 -0.05", "O13 -2.988 -0.255 -1.414 -1.28 -0.05", "O14 -0.756 -0.756 2.835 -1.28 +0.00", "O15 -0.756 -0.757 -2.835 -1.28 +0.00", "Ge16 0.569 0.569 2.825 +2.56 +0.16"]}, "references": {"Si_Ge(0)": "One Si lies on a 6-fold site of Ge, with 6 O at 1.79 to 1.85 Å."}, "primitive_cell_Å": ["0.0000 0.0000 2.8701", "4.4116 0.0000 0.0000", "0.0000 4.4116 0.0000"], "supercell_matrix": [[3, 0, 2], [-3, 2, 0], [-3, 0, 2]], "nearest_image_Å": 12.3}, "run_times": ["r²SCAN relaxation in VASP, with core levels and a triplet's single point, 2 runs (143 to 144 atoms): 849 to 933 s each on 16 vCPUs (AMD EPYC, Intel Xeon).", "r²SCAN relaxation of the perfect cell in VASP, with core levels (144 atoms): 446 s on 16 vCPUs (AMD EPYC).", "r²SCAN single point in VASP, and its Bader charges in critic2, 3 runs (143 to 144 atoms): 403 to 471 s each on 16 vCPUs (AMD EPYC, Intel Xeon).", "r²SCAN single points without a core hole and with each, in VASP, from a semilocal warm-up, 4 runs (143 to 144 atoms): 334 to 737 s each on 16 vCPUs (AMD EPYC, Intel Xeon).", "HSE06 single point without a core hole, in VASP, from a semilocal warm-up, 3 runs (143 to 144 atoms): 1,219 to 1,397 s each on 16 vCPUs (AMD EPYC).", "HSE06 single point with a core hole, in VASP, from a semilocal warm-up, 6 runs (143 to 144 atoms): 765 to 1,492 s each on 16 vCPUs (AMD EPYC, Intel Xeon).", "PBEsol single points without a core hole and with each, in VASP, from a semilocal warm-up, 4 runs (143 to 144 atoms): 226 to 868 s each on 16 vCPUs (AMD EPYC).", "PBEsol single point without a core hole, in VASP, from a semilocal warm-up (144 atoms): 263 s on 16 vCPUs (AMD EPYC)."]}